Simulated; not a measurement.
{"compound": "Ni(C7H18P2)2", "formula": "C14H36NiP4", "g_per_mol": 387.0, "ligands_with_charges_guessed_from_their_bond_lengths": {"C7H18P2": "CP(C)CCCP(C)C, bound by 2 P"}, "crystal": "The start is a measured structure (at 152 K, Douglas E. Berning et al., 1999, doi:10.1021/ja991888y; COD 4116637). As it's used here, it's in C2/c and is made of molecules, with 2 C14H36NiP4 in a primitive cell.", "method": "Plane-wave PAW DFT in VASP 6.6.1, at 520 eV, without spin–orbit coupling. rev-vdW-DF2 relaxed the crystal, with its cell and in its starting symmetry unless a mode at Γ proved clearly unstable, and the free molecule. r²SCAN-D4, r²SCAN+rVV10 and, in all but the dearest crystals, PBE0-D4 are single points on those structures. The compound is taken to stay this crystal and to evaporate whole: melting, other crystal forms, the loss of a ligand and decomposition weren't calculated, so a value doesn't show that it can be sublimed. Each molecule is in a cube that keeps it over 9 Å from its images, with a dipole correction. The crystal's k-mesh is 2×2×2 for its energies, in a primitive cell of 9.6×9.9×13.0 Å, and repeats over at least 10.5 Å for its relaxation. PBE0's exact exchange is cut off at 7 Å in both phases. No larger or smaller molecule was tried in the vapour. Its vibrations weren't calculated, so it has no vapour pressure, and the crystal's stability is untested.", "known_errors": ["In a check against measurements, rev-vdW-DF2 met our marks for enthalpies and temperatures, but missed our mark for changes between like compounds. They're mostly halides, carbonyls, cyclopentadienyls and β-diketonates, with no amide or alkoxide. Some vibrations, single points and gases' shapes were redone after its first scores.", "On 69 measured crystals the enthalpy's mean error was 13% in rev-vdW-DF2, 13% in r²SCAN-D4, 19% in r²SCAN+rVV10 and 11% in PBE0-D4, with biases of +8%, +3%, +17% and +3%. Part of that is the measurements', as two of one compound differ by 13% on average, in the 39 that have several. In rev-vdW-DF2 the change between 92 like pairs was off by 14 kJ/mol (81% of its mean size), with the right sign in 40 of the 53 changes of 10 kJ/mol or more.", "On 29, the kelvins at which a measured pressure is reached were off by 8%, 12%, 8% and 12%, in that order of methods, and the pressures by a mean 1.0, 1.6, 1.0 and 1.7 powers of ten. For the 16 metal-organics, hypothetical packings included, log10 of the calculated pressure over the measured one averaged +1.2, +1.9, +0.1 and +2.4, and 9 M(acac)3's entropies of sublimation were 12 to 20% too high, which r²SCAN+rVV10's high enthalpies offset.", "Hypothetical packings were off by 24% in 25 enthalpies and 15% in 6 temperatures, in rev-vdW-DF2. The worst temperature, ZrBr4's, was off by -44%.", "A second DFT program, our DFT code, repeated 44 early crystals' static energies on the same structures. It differed by a mean 1.5% in r²SCAN+rVV10, but was always lower in rev-vdW-DF2: by 4 to 7% for compounds with carbon, and by up to 18% for halides.", "In small crystals, 680 eV (six tested) or finer grids (five) moved the static energies by 0.6% at most. Another 3 Å on the least vacuum and the mesh's least repeat (eleven) moved them by up to 0.3%, or 2% in SbI3. A larger cell for the vibrations moved six crystals' entropies by up to 1.6%, and their lowest optical modes by up to 7%, but in 39 whose first cell had forces of over 0.04 eV/Å it moved the entropy by up to 6%, and in 17 of those a low mode by 10 to 58%. ", "For a random 30 early molecules of over 35 atoms, a longer search of the gas's shapes, from another seed, gained at most 0.6 kJ/mol (0.3% of the static energy). "], "spin": {"net_unpaired_electrons": "0", "about": "No other spin of the crystal's own molecule was calculated."}, "sublimation": [{"change": "Ni(C7H18P2)2, crystal → Ni(C7H18P2)2, gas", "static_energy_kJ_per_mol": {"rev-vdW-DF2": 117.8, "r²SCAN-D4": 106.6, "r²SCAN+rVV10": 119.8, "PBE0-D4": 100.9, "range": "18.9 kJ/mol, 17% of their mean size"}, "enthalpy_at_298_K_kJ_per_mol_guessed_as_2RT_less": {"rev-vdW-DF2": 112.8, "r²SCAN-D4": 101.7, "r²SCAN+rVV10": 114.8, "PBE0-D4": 95.9, "range": "18.9 kJ/mol, 18% of their mean size"}}], "parts_of_the_first_static_energy_kJ_per_mol": {"parting_the_rigid_molecules_in_rev-vdW-DF2": 124.6, "their_relaxing_in_the_gas_in_rev-vdW-DF2": -6.8, "the_D4_term_of_r²SCAN-D4": 81.4, "the_D4_term_of_PBE0-D4": 124.2}, "in_rev-vdW-DF2": {"mean_bonds_Å": {"measured": {"Ni–P": 2.146}, "relaxed_crystal": {"Ni–P": 2.146}, "gas": {"Ni–P": 2.134}}, "crystal": {"density_g_per_cm3": 1.281, "short_contacts_between_molecules_Å": {"H···H": 2.09, "C···H": 2.93, "C···C": 3.76}, "space_group": "C2/c", "hall_symbol": "-C 2yc", "cell_Å_and_degrees": [17.255, 9.628, 14.538, 90.0, 123.781, 90.0], "fractional_sites": "Ni 0.5000 0.6107 0.7500; P 0.5247 0.7369 0.6469; P 0.6252 0.4892 0.8385; C 0.2075 0.1300 0.7388; C 0.9351 0.2706 0.4990; C 0.5652 0.9186 0.6882; C 0.7168 0.5330 0.9843; C 0.6231 0.2985 0.8545; C 0.1178 0.1737 0.6300; C 0.1991 0.9893 0.7819; H 0.2283 0.2114 0.8023; H 0.2651 0.1243 0.7263; H 0.9638 0.3309 0.4597; H 0.8764 0.3283 0.4906; H 0.9084 0.1711 0.4550; H 0.6241 0.9226 0.7757; H 0.5079 0.9814 0.6790; H 0.0869 0.4643 0.6364; H 0.6902 0.5146 0.0368; H 0.7345 0.6439 0.9903; H 0.2805 0.9705 0.0162; H 0.6941 0.2541 0.8992; H 0.5810 0.2501 0.7721; H 0.5909 0.2741 0.9001; H 0.0883 0.0844 0.5724; H 0.1327 0.2559 0.5886; H 0.2689 0.9494 0.8468; H 0.1683 0.9126 0.7137"}, "gas": {"Ni(C7H18P2)2": {"search": "The learned potential OrbMol-v2 relaxed 16 shaken starts, with any groups turned, and no other isomer tried. DFT relaxed the shape that it has in the crystal's start, and the potential's lowest. They ended within 0.3 kJ/mol.", "ligand_atoms_at_bonding_distance": "Ni has 4 P", "dipole_D": 0.17, "structure_Å": "Ni -0.007 -0.020 0.000; P 0.213 -1.332 1.672; P 2.037 0.472 -0.351; P -1.028 -0.896 -1.660; P -1.251 1.678 0.339; C 2.992 -0.767 2.043; C -2.788 1.325 -2.046; C -1.089 -1.526 2.974; C 0.548 -3.127 1.355; C 3.075 -0.642 -1.407; C 2.564 2.091 -1.078; C -0.163 -1.896 -2.956; C -2.441 -2.048 -1.328; C -0.606 3.262 1.049; C -2.759 1.507 1.402; C 1.655 -0.947 2.779; C 3.090 0.501 1.181; C -1.885 0.319 -2.776; C -2.041 2.366 -1.196; H 3.200 -1.659 1.422; H 3.800 -0.739 2.795; H -3.520 0.784 -1.417; H -3.390 1.861 -2.801; H -0.789 -2.244 3.757; H -2.023 -1.873 2.506; H -1.286 -0.550 3.441; H 1.409 -3.230 0.678; H -0.325 -3.571 0.852; H 0.747 -3.688 2.285; H 2.711 -0.595 -2.444; H 2.974 -1.684 -1.067; H 4.141 -0.356 -1.389; H 3.661 2.169 -1.168; H 2.200 2.913 -0.444; H 2.112 2.204 -2.075; H -0.858 -2.258 -3.733; H 0.328 -2.759 -2.482; H 0.616 -1.281 -3.431; H -2.958 -2.356 -2.253; H -3.163 -1.565 -0.653; H -2.058 -2.946 -0.818; H -1.394 4.030 1.135; H 0.200 3.649 0.409; H -0.185 3.065 2.047; H -3.389 2.413 1.378; H -2.447 1.318 2.440; H -3.354 0.642 1.072; H 1.403 -0.013 3.315; H 1.749 -1.745 3.540; H 4.142 0.677 0.889; H 2.765 1.376 1.774; H -1.091 0.864 -3.320; H -2.473 -0.237 -3.529; H -2.731 3.182 -0.909; H -1.231 2.819 -1.796"}}}, "run_times": ["r²SCAN single point on a molecule, to choose its spin, in VASP (55 atoms): 82 s on 16 vCPUs (AMD EPYC).", "rev-vdW-DF2 relaxation of a crystal and its cell in VASP (110 atoms): 911 s on 16 vCPUs (AMD EPYC).", "single points on a crystal, up to r²SCAN+rVV10, in VASP (110 atoms): 1,647 s on 16 vCPUs (AMD EPYC).", "single points on a crystal, up to PBE0, in VASP (110 atoms): 20,410 s on 32 vCPUs (AMD EPYC).", "rev-vdW-DF2 single point on a molecule in its crystal's shape, in VASP (55 atoms): 135 s on 16 vCPUs (AMD EPYC).", "a search of a molecule's shapes, with the learned potential OrbMol-v2 (55 atoms): 74 s on 8 vCPUs (Intel Xeon).", "rev-vdW-DF2 relaxation of a molecule in VASP, 2 runs (55 atoms): 429 to 664 s each on 16 vCPUs (AMD EPYC).", "single points on a molecule, up to r²SCAN+rVV10, in VASP (55 atoms): 494 s on 16 vCPUs (AMD EPYC).", "single points on a molecule, up to PBE0, in VASP (55 atoms): 286 s on 16 vCPUs (AMD EPYC)."]}